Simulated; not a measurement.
{"formula": "C24H24N6O8S2Zn", "space_group": "P-1", "property": "Bader charges", "method": {"name": "r²SCAN+rVV10, with Bader's analysis of the density", "program": "our DFT code", "known_error": "In our tests on over 100 crystals, our DFT code's and VASP's mean charges of an element differed by 0.01 e in the median, and by about 0.3 e at most, in perchlorates, where our DFT code's match a calculation with all the electrons."}, "notes": ["Sites are numbered by element in the order of the structure's list, and are given only where an element's atoms differ by 0.05 e or more.", "A Bader charge is not an oxidation state: in a salt it's usually smaller, and in an alloy it also counts how the atoms share the space.", "Our own script averages the atoms' charges, and gives any maximum of the density on a bond between two like atoms of a non-metal or metalloid to those atoms.", "The remaining notes are on the crystal's structure and ground state.", "The gap in r²SCAN+rVV10 is typically 20 to 30% too narrow, by our tests."], "values": {"mean_charges_e": {"N": -0.75, "H": 0.24, "Zn": 1.4, "C": 0.06, "O": -1.37, "S": 3.37}, "charges_of_unlike_sites_e": {"N1": -0.51, "N2": -1.2, "N3": -0.53, "H1": 0.07, "H2": 0.46, "H3": 0.64, "H4": 0.1, "H5": 0.1, "H6": 0.09, "H7": 0.09, "H8": 0.64, "H9": 0.43, "H10": 0.1, "H11": 0.1, "H12": 0.09, "C1": -0.21, "C2": 0.38, "C3": -0.02, "C4": -0.01, "C5": 0.0, "C6": -0.01, "C7": -0.01, "C8": -0.03, "C9": 0.34, "C10": -0.03, "C11": -0.03, "C12": 0.39, "O1": -1.41, "O2": -1.41, "O3": -1.25, "O4": -1.41}, "mean_basin_volumes_Å3": {"N": 13.6, "H": 4.6, "Zn": 9.2, "C": 10.1, "O": 16.2, "S": 5.1}}, "structure": {"cell": {"a": 5.848, "b": 6.85, "c": 15.233, "alpha": 100.96, "beta": 99.56, "gamma": 96.75}, "sites": [["N", "2i", 0.1753, 0.7606, 0.5305], ["N", "2i", 0.2508, 0.2492, 0.0838], ["N", "2i", 0.3888, 0.7428, 0.5508], ["H", "2i", 0.0491, 0.3584, 0.2267], ["H", "2i", 0.1757, 0.3753, 0.0797], ["H", "2i", 0.211, 0.6803, 0.9672], ["H", "2i", 0.1818, 0.8662, 0.6947], ["H", "2i", 0.2574, 0.3261, 0.5505], ["H", "2i", 0.2137, 0.3539, 0.3876], ["H", "2i", 0.2796, 0.8498, 0.2465], ["H", "2i", 0.3626, 0.8042, 0.0574], ["H", "2i", 0.3843, 0.2509, 0.0485], ["H", "2i", 0.3497, 0.8696, 0.8554], ["H", "2i", 0.4136, 0.3523, 0.7159], ["H", "2i", 0.4354, 0.8645, 0.4104], ["Zn", "1a", 0, 0, 0], ["C", "2i", 0.0753, 0.2554, 0.7435], ["C", "2i", 0.0991, 0.7626, 0.4382], ["C", "2i", 0.1416, 0.2909, 0.5959], ["C", "2i", 0.1638, 0.8081, 0.2909], ["C", "2i", 0.2175, 0.3103, 0.2443], ["C", "2i", 0.2288, 0.3038, 0.6876], ["C", "2i", 0.2509, 0.8161, 0.3817], ["C", "2i", 0.3099, 0.3091, 0.3339], ["C", "2i", 0.3424, 0.249, 0.1762], ["C", "2i", 0.349, 0.8163, 0.7123], ["C", "2i", 0.4428, 0.8178, 0.8018], ["C", "2i", 0.4707, 0.7499, 0.6434], ["O", "2i", 0.0781, 0.4478, 0.908], ["O", "2i", 0.0871, 0.0893, 0.8825], ["O", "2i", 0.2725, 0.82, -0.0002], ["O", "2i", 0.4349, 0.32, 0.8767], ["S", "2i", 0.1793, 0.2807, 0.861]], "relaxed_in": "r²SCAN+rVV10", "starting_structure": "a measured one from the Crystallography Open Database"}, "ground_state": {"method": "r²SCAN+rVV10", "program": "our DFT code", "energy_above_hull_meV_per_atom": 241, "magnetic_order": "none"}, "run_times": {"this_property": ["Our DFT code, r²SCAN+rVV10 single point with Bader charges (65 atoms, 72 k-points): 42 s on 16 vCPUs (AMD EPYC)."]}}